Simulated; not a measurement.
{"formula": "Rb2SeS3", "space_group": "C2/c", "property": "effective masses", "method": {"name": "r²SCAN+rVV10 without spin–orbit coupling or phonons, as the bare bands' conductivity masses, averaged over each edge's carriers at 300 K", "program": "The DFT code and BoltzTraP2 26.3.1", "known_error": "In our tests against HSE06 with spin–orbit coupling, r²SCAN's mean masses were 8% off for the electrons of 12 semiconductors and 13% off for the holes of nine, which were mostly too light."}, "notes": ["A carrier's mass is the harmonic mean over directions.", "The distance to the next band is the least at one k-point, among the states within 0.1 eV of the edge.", "Coordinates of k are in the reciprocal axes of the conventional cell.", "The remaining notes are on the crystal's structure and ground state.", "The gap in r²SCAN+rVV10 is typically 20 to 30% too narrow, by our tests."], "caution": "Some of these results are doubtful; see the notes after them.", "structure": {"cell": {"a": 11.374, "b": 6.278, "c": 10.906, "beta": 119.99}, "sites": [["Rb", "8f", 0.166, 0.157, 0.1141], ["Se", "4e", 0, 0.4533, 0.25], ["S", "4e", 0, 0.8032, 0.25], ["S", "8f", 0.176, 0.3306, 0.5106]], "relaxed_in": "r²SCAN+rVV10", "starting_structure": "a calculated one from the Alexandria database"}, "values": {"electron_mass_mₑ": 1.0, "electron_masses_by_direction_mₑ": {"at 3° from [101]": 0.37, "along b": 4.6, "along [10−1]": 24}, "electron_density_of_states_mass_mₑ": 4.1, "effective_density_of_conduction_states_at_300_K_per_cm3": 2.1e+20, "conduction_bottom_at": "Γ", "distance_to_the_next_conduction_band_eV": 0.75, "hole_mass_mₑ": 2.6, "hole_masses_by_direction_mₑ": {"at 11° from c": 1.8, "along b": 2.6, "at 11° from the normal to the bc plane": 4.7}, "hole_density_of_states_mass_mₑ": 4.4, "effective_density_of_valence_states_at_300_K_per_cm3": 2.3e+20, "valence_top_at": "zone-boundary point k = (0.5, 0.5, 0)", "distance_to_the_next_valence_band_eV": 0.06}, "ground_state": {"method": "r²SCAN+rVV10", "program": "dft", "energy_above_hull_meV_per_atom": 54, "magnetic_order": "none"}, "notes_on_the_results": {"notes": ["HSE06 puts the valence top at zone-boundary point k = (0.5, 0.5, −0.5), so the holes' masses may differ from these."]}, "run_times": {"this_property": ["r²SCAN+rVV10 single point with band energies, 5 runs (12 atoms, 30 k-points): from 11 s (bands at 55 k-points) to 15 s (bands at 320 k-points) on 16 vCPUs (Intel Xeon), summing to 66 s.", "r²SCAN+rVV10 single point with band energies (12 atoms, 30 k-points, bands at 1 k-point): 13 s on 4 vCPUs (Intel Xeon).", "BoltzTraP2, band interpolation and Boltzmann transport (12 atoms, 6 bands, 571 irreducible k-points): 7 s on 4 vCPUs (Intel Xeon).", "Together these used 19 vCPU-minutes."]}}